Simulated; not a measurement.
{"formula": "Mg2Rh2Si", "space_group": "P4/mbm", "property": "orbital make-up of the electronic states", "method": {"name": "r²SCAN, with Löwdin's projections of the states", "program": "our DFT code", "known_error": "In our tests on 61 crystals, our DFT code and VASP agreed within 0.05 eV on a centre and 1 point on a share nine times in ten, but another choice of orbitals often changes a share by 10 to 60% of itself, and typically moves a centre by 0.1 eV, or by 0.3 for an early metal's d and 0.7 for a metal's p."}, "notes": ["Our DFT code projects the states on free atoms' orbitals, made orthogonal by Löwdin's method, and our own script averages over energy, so counts and shares are approximate.", "A shell's centre is the mean energy of the middle 80% of its filled states, over all its element's atoms, and its marks are the means around their 10% and 90% points. Its count includes its share of the bonds, so a formally empty shell has one too.", "Energies are from the Fermi level, and states are counted down to −12 eV, or −17 for Si 3p. A shell may have gaps between its marks, so its centre is a mean and needn't be a level. Weight in a distant band can pull a mark far out, and the centre too.", "Densities of states are of both spins, and are converged to about 5%, except beside narrow peaks and in dips. Those at the Fermi level are averaged over about 0.1 eV, so beside a steep edge they take in its tail.", "The rest of the states lies in shells that aren't named, such as most elements' outer s, or in no orbital, as between the atoms. Most metals' empty p shells aren't projected on, so their neighbours' counts and shares take in part of that weight."], "structure": {"cell": {"a": 6.091, "c": 4.291}, "sites": [["Mg", "4g", 0.1643, 0.6643, 0], ["Rh", "4h", 0.3474, 0.8474, 0.5], ["Si", "2b", 0, 0, 0.5]], "relaxed_in": "r²SCAN", "starting_structure": "a calculated one from the Open Quantum Materials Database"}, "values": {"filled_shells": {"Rh 4d": {"electrons_per_atom": 8.7, "centre_eV": -3.13, "lower_mark_eV": -5.0, "upper_mark_eV": -1.5}, "Si 3p": {"electrons_per_atom": 3.0, "centre_eV": -4.33, "lower_mark_eV": -6.0, "upper_mark_eV": -1.4}}, "states_at_the_fermi_level_per_eV_per_atom": 0.43, "mean_states_per_eV_per_atom_in_ranges_from_the_fermi_level": {"−1.5 to 0 eV": 0.3, "−0.3 to 0 eV": 0.4, "0 to 0.3 eV": 0.42, "0 to 1.5 eV": 0.36}, "shares_at_the_fermi_level_percent": {"Rh 4d": 45, "Si 3p": 19, "the rest": 36}, "states_at_the_fermi_level_per_eV_per_atom_of_its_element": {"Rh 4d": 0.48, "Si 3p": 0.42}}, "ground_state": {"method": "r²SCAN", "program": "our DFT code", "energy_above_hull_meV_per_atom": 12, "magnetic_order": "none"}, "notes_on_the_results": {"notes": ["Within 1.5 eV of the Fermi level the density of states, per eV and atom and averaged over about 0.1 eV, is highest (0.84) at the lower end of that range. Within 1.5 eV of the Fermi level it is lowest (0.15) at −0.95 eV."]}, "run_times": {"this_property": ["Our DFT code, r²SCAN single point with density of states (10 atoms, 288 k-points, 1,815-point k-mesh for the density of states): 14 s on 16 vCPUs (AMD EPYC)."]}}